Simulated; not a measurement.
{"formula": "Zr2V3Ge4", "space_group": "Pnma", "property": "Bader charges", "method": {"name": "r²SCAN, with Bader's analysis of the density", "program": "our DFT code", "known_error": "In our tests on over 100 crystals, our DFT code's and VASP's mean charges of an element differed by 0.01 e in the median, and by about 0.3 e at most, in perchlorates, where our DFT code's match a calculation with all the electrons."}, "notes": ["Sites are numbered by element in the order of the structure's list, and are given only where an element's atoms differ by 0.05 e or more.", "A Bader charge is not an oxidation state: in a salt it's usually smaller, and in an alloy it also counts how the atoms share the space.", "Our own script averages the atoms' charges, and gives any maximum of the density on a bond between two like atoms of a non-metal or metalloid to those atoms.", "Electrons between the atoms, as in an electride, count as an atom's unless the density has a maximum there.", "The remaining notes are on the crystal's structure and ground state.", "r²SCAN can give a metal moments that are too large, or that the real one lacks, and can choose the wrong order."], "caution": "The crystal's structure or ground state is in some doubt; see the notes after the results.", "values": {"mean_charges_e": {"Zr": 1.42, "V": 0.84, "Ge": -1.34}, "charges_of_unlike_sites_e": {"Ge1": -1.25, "Ge2": -1.34, "Ge3": -1.39}, "mean_basin_volumes_Å3": {"Zr": 14.5, "V": 11.4, "Ge": 20.0}}, "structure": {"cell": {"a": 6.646, "b": 12.759, "c": 6.758}, "sites": [["Zr", "8d", 0.0101, 0.0937, 0.1728], ["V", "4c", 0.1653, 0.25, 0.5096], ["V", "8d", 0.1595, 0.6252, 0.3356], ["Ge", "4c", 0.036, 0.25, 0.8733], ["Ge", "4c", 0.3088, 0.25, 0.1404], ["Ge", "8d", 0.1778, 0.0422, 0.5451]], "relaxed_in": "r²SCAN", "starting_structure": "a calculated one from the Materials Project"}, "ground_state": {"method": "r²SCAN", "program": "our DFT code", "energy_above_hull_meV_per_atom": 0, "magnetic_order": "ferrimagnetic", "kind_of_order_is_decided_in_this_method": false}, "notes_on_the_results": {"notes": ["The remaining notes are on the crystal's structure and ground state.", "The magnetic order is undecided, since the lowest states are too close to rank with confidence."]}, "run_times": {"this_property": ["Our DFT code, r²SCAN single point with Bader charges (36 atoms, 180 k-points, spin-polarised): 3.6 min on 16 vCPUs (AMD EPYC)."]}}